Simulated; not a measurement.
{"formula": "Hf2NbMn9", "space_group": "R-3m", "property": "Bader charges", "method": {"name": "r²SCAN, with Bader's analysis of the density", "program": "our DFT code", "known_error": "In our tests on over 100 crystals, our DFT code's and VASP's mean charges of an element differed by 0.01 e in the median, and by about 0.3 e at most, in perchlorates, where our DFT code's match a calculation with all the electrons."}, "notes": ["Sites are numbered by element in the order of the structure's list, and are given only where an element's atoms differ by 0.05 e or more.", "A range is over the atoms of one site, which the magnetic order or its distortion makes unlike.", "A Bader charge is not an oxidation state: in a salt it's usually smaller, and in an alloy it also counts how the atoms share the space.", "Our own script averages the atoms' charges, and gives any maximum of the density on a bond between two like atoms of a non-metal or metalloid to those atoms.", "Electrons between the atoms, as in an electride, count as an atom's unless the density has a maximum there.", "The values leave out spin–orbit coupling.", "The remaining notes are on the crystal's structure and ground state.", "r²SCAN can give a metal moments that are too large, or that the real one lacks, and can choose the wrong order.", "r²SCAN's large moments on Mn made several metals' volumes over 5% too large in our tests."], "caution": "The crystal's structure or ground state is in some doubt; see the notes after the results.", "values": {"mean_charges_e": {"Hf": 1.25, "Nb": 0.78, "Mn": -0.36}, "charges_of_unlike_sites_e": {"Mn1": -0.5, "Mn2": -0.2, "Mn3": {"from": -0.42, "to": -0.34}}, "mean_basin_volumes_Å3": {"Hf": 15.4, "Nb": 18.2, "Mn": 14.8}}, "structure": {"cell": {"a": 5.112, "c": 24.2}, "sites": [["Hf", "6c", 0, 0, 0.1389], ["Nb", "3a", 0, 0, 0], ["Mn", "3b", 0, 0, 0.5], ["Mn", "6c", 0, 0, 0.3362], ["Mn", "18h", 0.1619, 0.8381, 0.249]], "relaxed_in": "r²SCAN", "starting_structure": "a calculated one from the Alexandria database"}, "ground_state": {"method": "r²SCAN", "program": "our DFT code", "energy_above_hull_meV_per_atom": 118, "magnetic_order": "antiferromagnetic"}, "notes_on_the_results": {"notes": ["The remaining notes are on the crystal's structure and ground state.", "In its magnetic order, a distortion strains the crystal by up to 1.9% and shifts atoms by up to 0.08 Å, which is averaged out in the structure that is given."]}, "run_times": {"this_property": ["Our DFT code, r²SCAN single point with Bader charges (24 atoms, 270 k-points, spin-polarised): 3.7 min on 16 vCPUs (Intel Xeon)."]}}